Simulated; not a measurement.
{"material": "amorphous Hf₆₀Al₁₆Zr₁₆Ta₈ oxide", "nominal_atomic_percent": {"Al": 5.41, "Hf": 20.27, "O": 66.22, "Ta": 2.7, "Zr": 5.41}, "how_its_cells_were_made": "The learned potential PET-MAD-S 1.6 cooled 6 melts of about 99 atoms (starting temperature 4000 to 4400 K) at 93 to 260 K/ps, with its pressure corrected to DFT's, to 45% of their starting temperature, and then to 300 K in a few ps. VASP, in r²SCAN+rVV10 without spin, then relaxed each glass's atoms and volume at 0 K. Springs kept the hot anions from pairing. So fast a quench leaves more disorder than a real glass has, and the composition may really crystallise or unmix.", "cell": "Number 6 of 6. One cell's values scatter about the glass's.", "atoms_in_the_cell": {"Al": 5, "Hf": 20, "O": 65, "Ta": 3, "Zr": 5}, "structure": {"method": "A learned potential's quench, last relaxed in r²SCAN+rVV10 by our DFT code.", "cubic_cell_side_angstrom": 10.807, "positions_angstrom": {"Al": [[3.66, 2.76, 6.27], [2.68, 8.04, 10.72], [4.48, 2.04, 8.94], [3.24, 0.83, 4.44], [5.03, 10.75, 10.42]], "Hf": [[1.17, 0.71, 7.35], [9.03, 2.32, 7.15], [7.36, 2.74, 10.51], [10.28, 4.43, 0.22], [8.07, 1.47, 4.2], [0.4, 1.84, 2.98], [6.22, 7.52, 7.83], [6.67, 4.69, 2.56], [7.61, 6.1, 10.39], [9.84, 0.69, 10.29], [1.17, 5.23, 2.84], [3.92, 3.14, 2.96], [8.04, 10.17, 1.76], [4.37, 4.83, 0.29], [0.89, 4.28, 6.5], [5.86, 9.29, 4.27], [6.41, 4.26, 7.58], [5.44, 8.12, 1.07], [4.05, 6.06, 5.11], [10.5, 7.92, 1.33]], "O": [[0.94, 1.35, 1.06], [0.25, 4.82, 4.73], [7.64, 2.87, 8.5], [2.76, 1.77, 8.45], [2.71, 6.05, 3.68], [9.62, 4.44, 6.94], [2.92, 4.32, 1.59], [1.73, 7.8, 9.31], [4.18, 10.27, 5.18], [4.4, 2.28, 4.79], [10.59, 6.88, 3.14], [9.54, 9.08, 2.72], [8.07, 1.07, 0.6], [3.97, 9.27, 10.79], [2.76, 7.31, 6.11], [5.44, 3.43, 1.46], [5.35, 7.43, 4.6], [1.08, 3.64, 10.15], [5.76, 1.57, 10.09], [0.89, 0.67, 9.43], [1.74, 0.25, 3.49], [3.44, 0.82, 0.2], [6.0, 9.22, 6.58], [3.76, 6.78, 0.38], [0.61, 6.02, 0.96], [8.69, 7.2, 0.81], [5.09, 4.68, 3.82], [9.62, 9.72, 0.33], [9.16, 0.51, 8.42], [4.26, 8.2, 8.11], [5.34, 5.87, 6.89], [4.95, 2.85, 7.46], [6.04, 6.09, 1.19], [8.02, 5.78, 3.47], [7.72, 3.25, 3.44], [4.7, 0.12, 8.55], [10.61, 3.69, 2.15], [1.95, 3.04, 3.59], [6.24, 7.55, 9.86], [3.91, 1.12, 2.73], [10.6, 8.33, 7.14], [8.98, 6.53, 5.64], [7.52, 5.91, 8.19], [6.96, 8.43, 2.62], [7.5, 3.6, 6.03], [9.77, 2.51, 4.96], [6.06, 4.49, 9.76], [8.01, 9.13, 5.04], [9.54, 5.72, 9.6], [2.25, 9.73, 7.27], [9.48, 2.71, 10.2], [0.3, 2.54, 7.38], [9.4, 0.83, 2.89], [4.39, 9.19, 2.57], [1.61, 8.81, 1.12], [6.82, 0.16, 3.32], [7.94, 0.86, 6.14], [8.06, 4.4, 0.78], [6.34, 9.88, 0.49], [2.9, 4.34, 6.19], [10.55, 0.0, 6.2], [2.47, 1.42, 5.99], [8.18, 8.26, 7.87], [0.79, 5.99, 7.52], [3.67, 3.29, 10.0]], "Ta": [[2.05, 2.07, 10.29], [1.59, 7.81, 7.46], [4.24, 9.78, 7.15]], "Zr": [[9.47, 6.51, 7.61], [8.97, 4.52, 4.84], [2.88, 10.39, 1.82], [8.73, 7.63, 3.85], [8.88, 9.87, 6.76]]}}, "density": {"method": "The volume that VASP's r²SCAN+rVV10 gave after the learned potential's quench.", "known_error": "It was 4% from the measured density (root mean square) in 45 oxide glasses and dense films.", "g_per_cm3": 7.56}, "thermal_conductivity": {"method": "Calculated by the harmonic theory of Allen and Feldman, in r²SCAN+rVV10 without spin, by our plane-wave PAW DFT code. That relaxed the cell's atoms again at its volume, to 0.003 eV/Å, and found its force constants by perturbation theory, at 500 eV and Γ. They were interpolated to 4×4×4 wavevectors, with the long-ranged forces of the Born charges. A mode's diffusivity sums its couplings to the others by the heat flux, and we gave that sum's delta function a Gaussian's standard deviation of 1.2 meV, which is four spacings of the lower half of the modes. The modes have Bose–Einstein statistics, and the structure is frozen at every temperature. Anharmonicity, the long free paths of sound waves, any electrons' heat and a film's interfaces are left out.", "known_error": "It usually reads low, and it failed its check on films. For about 55 bulk oxide glasses at room temperature, it gave a median 0.8 of the measured value, and 0.65 to 1.1 for eight in ten. About a quarter of those were measured as diffusivities, which we multiplied by our own heat capacities. For 19 oxide and nitride films the median was 0.8 too, but that range was 0.5 to 1.6, and it predicted the changes between one laboratory's films no better than assuming none. In–Zn and In–Ga–Zn oxides read 0.45 to 0.75, and no oxide of Hf or Zr could be checked. Other temperatures are nearly unchecked, and the cold values can be much lower still, as Si₃N₄'s was at 100 K.", "cautions": ["Some of these results are doubtful; see the notes after them."], "at_300_k_w_per_m_k": 0.776, "along_x_y_and_z_at_300_k_w_per_m_k": [0.733, 0.824, 0.769], "by_temperature_w_per_m_k": {"100 K": 0.371, "150 K": 0.518, "200 K": 0.631, "250 K": 0.715, "300 K": 0.776, "400 K": 0.853, "500 K": 0.897, "600 K": 0.924}, "notes_on_the_results": {"cautions": ["In this cell, the Bragg reflections are near or over our limit for a glass, so there may be some crystalline order."]}}, "dielectric_response": {"method": "Perturbation theory in r²SCAN+rVV10 by our DFT code, on a shifted 2×2×2 mesh, with the ions' part from the harmonic modes at Γ. One soft mode can dominate that part in a cell.", "known_error": "These weren't themselves checked against measurements. In 356 oxide cells both constants were a median 2% above those of a method in VASP, whose static constant erred by about 25% against measured oxides. That one was 1.6 to 1.8 times too high for five of nine films with much La or Zr, and only 0.4 to 0.6 of the four highest measured constants, those of Nb₂O₅, SrTa₂O₆, LaLuO₃ and a bismuth borate.", "electronic_dielectric_constant": 4.04, "static_dielectric_constant": 20.6, "mean_born_charges_e": {"Al": 3.09, "Hf": 4.96, "O": -2.4, "Ta": 5.47, "Zr": 5.03}}, "notes_on_the_results": {"remarks": ["1 of the 6 melts showed Bragg peaks at first, and ended amorphous only when cooled again, faster."]}, "run_times": ["r²SCAN+rVV10 relaxation, perturbation theory with a field and Allen–Feldman sums in our DFT code (98 atoms): 792 s on 16 vCPUs (AMD EPYC)."]}